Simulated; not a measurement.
{"formula": "Ba2CuAu3As4", "space_group": "P-4m2", "property": "Mössbauer parameters", "of": {"nucleus": "197Au"}, "method": {"name": "r²SCAN", "program": "dft", "known_error": "Those of linear gold(I) were 11 to 38% too small, and those of square-planar gold(III) up to 1.9 mm/s off, most of all where the measured one is near zero."}, "notes": ["Spin–orbit coupling is left out, which can move the gradients at and beside Au. In our tests it moved some heavy elements' by next to nothing, and Bi's in Bi₂Se₃ by over half."], "caution": "Some of these results are doubtful; see the notes after them.", "values": {"sites": {"Au1": {"isomer_shift_mm_per_s": null, "quadrupole_splitting_mm_per_s": 0.28, "Vzz_1e21_V_per_m2": 2.63, "asymmetry": 0, "Vzz_axis": "along c"}, "Au2": {"isomer_shift_mm_per_s": null, "quadrupole_splitting_mm_per_s": -0.68, "Vzz_1e21_V_per_m2": -6.45, "asymmetry": 0.04, "Vzz_axis": "along c (towards a neighbouring As)"}}}, "structure": {"cell": {"a": 4.659, "c": 10.391}, "sites": [["Ba", "2g", 0, 0.5, 0.2468], ["Cu", "1a", 0, 0, 0], ["Au", "1b", 0.5, 0.5, 0], ["Au", "2g", 0, 0.5, 0.6221], ["As", "1c", 0.5, 0.5, 0.5], ["As", "1d", 0, 0, 0.5], ["As", "2g", 0, 0.5, 0.8761]], "relaxed_in": "r²SCAN", "starting_structure": "a calculated one from the Alexandria database"}, "ground_state": {"method": "r²SCAN", "program": "dft", "energy_above_hull_meV_per_atom": 77, "magnetic_order": "none"}, "notes_on_the_results": {"notes": ["The parameters are for atoms at rest. Velocities are for the γ ray of 77.3 keV. The splitting has the sign of eQVzz, for the ground level's tabulated quadrupole moment Q of +547 mb (Stone, IAEA, INDC(NDS)-0833, 2021). A site's number counts its element's sites in the structure's order.", "At Au1 the isomer shift comes out as +1.20 mm/s.", "At Au2 the isomer shift comes out as +2.05 mm/s.", "At Au2, a coarser mesh of k-points changes the quadrupole splitting by 0.07 mm/s.", "By Löwdin's projections in the DFT code, Au1's d orbitals hold 9.65 electrons, and dxy + dx²−y² − (dxz + dyz)/2 − dz² is +0.01, with z along the axis of Vzz; Au2's d orbitals hold 9.56 electrons, and dxy + dx²−y² − (dxz + dyz)/2 − dz² is −0.03, with z along the axis of Vzz. These counts move charge from anions to cations, so they compare only between sites with like neighbours, and to about 0.03 electron. A positive imbalance makes Vzz more positive, but uneven p orbitals, which aren't counted, often outweigh it.", "The isomer shift is against a source in Pt, from the density at the nucleus by a straight line that is fitted to the measured shifts of 12 sites. It misses those by nearly a fifth of their range, so the shift isn't given as a value."]}, "run_times": {"this_property": ["r²SCAN single point with electric field gradients (10 atoms, 1,800 k-points): 7.3 min on 4 vCPUs (Intel Xeon).", "r²SCAN single point with electric field gradients on a coarser k-mesh as a check (10 atoms, 784 k-points): 80 s on 4 vCPUs (Intel Xeon).", "r²SCAN single point (10 atoms, 384 k-points): 64 s on 4 vCPUs (AMD EPYC).", "Together these used 39 vCPU-minutes."]}}